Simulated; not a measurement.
{"formula": "Mg2PaPuO8", "space_group": "Cmmm", "property": "Bader charges", "method": {"name": "r²SCAN, with Bader's analysis of the density", "program": "our DFT code", "known_error": "In our tests on over 100 crystals, our DFT code's and VASP's mean charges of an element differed by 0.01 e in the median, and by about 0.3 e at most, in perchlorates, where our DFT code's match a calculation with all the electrons."}, "notes": ["Sites are numbered by element in the order of the structure's list, and are given only where an element's atoms differ by 0.05 e or more.", "A Bader charge is not an oxidation state: in a salt it's usually smaller, and in an alloy it also counts how the atoms share the space.", "Our own script averages the atoms' charges, and gives any maximum of the density on a bond between two like atoms of a non-metal or metalloid to those atoms.", "The values leave out spin–orbit coupling.", "The remaining notes are on the crystal's structure and ground state.", "Few compounds of Pa have been made, so a missing competing phase is likelier than usual.", "A partly filled 5f shell has several states in r²SCAN, and a calculation can end in one that is up to 0.1 eV per atom above the lowest, with another gap and another ranking of the magnetic orders.", "r²SCAN puts the filled 5f levels of plutonium too high and the empty ones too low, so the real gap may be much wider than r²SCAN's, as it was by 1.5 to 2 eV in our tests of three dioxides.", "With spin–orbit coupling a gap in r²SCAN is usually too narrow, so it needn't be nearer the real one than the gap without.", "r²SCAN can choose the wrong magnetic order, or give one to a crystal that really has none."], "caution": "The crystal's structure or ground state is in some doubt; see the notes after the results.", "structure": {"cell": {"a": 6.589, "b": 6.628, "c": 6.948}, "sites": [["Mg", "4k", 0, 0, 0.2429], ["Pa", "2b", 0.5, 0, 0], ["Pu", "2c", 0.5, 0, 0.5], ["O", "4g", 0.1942, 0, 0], ["O", "4h", 0.2125, 0, 0.5], ["O", "8n", 0, 0.3051, 0.2699]], "relaxed_in": "r²SCAN", "starting_structure": "a calculated one from the Alexandria database"}, "values": {"mean_charges_e": {"Mg": 1.78, "Pa": 2.97, "Pu": 2.78, "O": -1.16}, "charges_of_unlike_sites_e": {"O1": -1.33, "O2": -1.02, "O3": -1.15}, "mean_basin_volumes_Å3": {"Mg": 5.0, "Pa": 15.9, "Pu": 13.0, "O": 14.1}}, "ground_state": {"method": "r²SCAN", "program": "our DFT code", "energy_above_hull_meV_per_atom": 51, "magnetic_order": "antiferromagnetic"}, "notes_on_the_results": {"notes": ["The remaining notes are on the crystal's structure and ground state.", "The ground state's moments on plutonium are the spins alone, without the orbital moments that spin–orbit coupling brings. The real moments on plutonium, and their order, may be quite different, or they may vanish."]}, "run_times": {"this_property": ["Our DFT code, r²SCAN single point with Bader charges (24 atoms, 128 k-points, spin-polarised): 45 s on 16 vCPUs (Intel Xeon)."]}}